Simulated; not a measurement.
{"formula": "In3AlAs4", "space_group": "P-43m", "property": "a dopant's or impurity's charge states, levels and formation energy", "of": {"defect": "Si on Al's site"}, "series": ["Guests on Al's site in In3AlAs4 (P-43m)", "Si on Al's site in different crystals"], "results": {"r²SCAN+rVV10": {"method": {"name": "r²SCAN+rVV10 supercell at one k-point, searched from several starting structures in PBEsol, corrected for its size, and set against HSE06's band edges, with the energies of the states that are stable or nearly so from a larger supercell of 96 atoms at four k-points", "program": "VASP 6.6.1 for the supercells and the alignment of the band edges, and our DFT code for the host's permittivities, gap in HSE06 and competing phases, with our own scripts for the search, the relaxations and the size correction", "known_error": "As it's run here, 16 levels of single donors were 0.12 eV from measured ones on average, or 39% of their mean depth. It gave no value for 4 more, which may be the harder ones. The tests of the method as it's run here weren't blind: the calculation, and our rules for which values count, were refined after results on those cases had been seen, though nothing was fitted to them. With earlier builds and no larger supercell, a blind test missed our pass mark on 20 donors, whose depths were 0.15 eV from measured ones on average (75% of the mean depth). Formation energies were checked only for 8 interstitial 3d metals in Si, and were 0.43 eV (16%) from measured ones on average, and mostly too low.", "formation_energies": "They are VASP's, all lowered by 0.01 eV, which is our DFT code's difference from it on single points at a charge of +1, each with its own elements. That is because VASP's PAW files here are lighter."}, "values": {"host_band_gap_in_HSE06_eV": 1.04, "stable_charges": [1, 0], "transition_levels": [{"charges": "+1/0", "rests_on": "a hydrogen-like model with r²SCAN's band mass", "above_valence_band_eV": 1.03, "below_conduction_band_eV": 0.0, "kind": "shallow donor"}], "formation_energy_with_fermi_level_at_valence_band_top_eV": {"+1": -0.39, "0": 0.64}, "formation_energy_with_fermi_level_in_mid_gap_eV": 0.13, "growth_for_these_energies": {"favours_the_defect": "most", "chemical_potentials_from_elements_at_0_K_eV": {"Si": -0.14, "Al": -1.13}, "in_equilibrium_with": ["the phases into which the crystal would decompose, in its place", "solid SiAs (structure by analogy)", "solid AlAs from the Materials Project"]}}, "bader_charges": {"method": "Bader's partition of r²SCAN+rVV10's density in our DFT code, on VASP's structures and spins, in units of e. They are usually much smaller than formal charges.", "by_the_cell's_charge": {"+1": {"guest": 1.16, "atom_that_it_replaces": 2.08, "nearest_neighbours": [{"element": "As", "count": 4, "mean_charge": -0.85, "in_the_perfect_crystal": -1.15}]}}}, "second_code": {"method": "Our DFT code repeated the stable states in r²SCAN+rVV10 as single points on VASP's structures and spins, with its own PAW files and its own energies of the elements. It then searched each for a lower electronic state, with the spin free and the atoms held. The structures, the band edges, any change in a larger supercell and any hydrogen-like estimate are taken from the first calculation, so those aren't checked.", "formation_energy_from_the_elements_in_mid_gap": {"VASP_eV": 1.13, "dft_eV": 1.12, "difference_as_percent": -1.0}, "search_by_charge": {"+1": "It found no state more than 0.05 eV lower."}}}, "HSE06": {"method": {"name": "HSE06 supercell at one k-point, with the atoms relaxed from where r²SCAN+rVV10 left them after a search in PBEsol, and corrected for its size, with r²SCAN+rVV10's changes of energy in a larger supercell of 96 atoms at four k-points", "program": "Our DFT code, after the semilocal runs in VASP 6.6.1, with our own scripts for the search, the relaxations and the size correction", "known_error": "As it's run here, 19 levels of single donors were 0.10 eV from measured ones on average, or 32% of their mean depth. It gave no value for 1 more, which may be the harder ones. The tests of the method as it's run here weren't blind: the calculation, and our rules for which values count, were refined after results on those cases had been seen, though nothing was fitted to them. With an earlier build of VASP, no larger supercell and the atoms held, a blind test missed our pass mark on 20 donors, whose depths were 0.13 eV from measured ones on average (59% of the mean depth)."}, "values": {"host_band_gap_eV": 1.04, "stable_charges": [1, 0], "transition_levels": [{"charges": "+1/0", "rests_on": "a hydrogen-like model with r²SCAN's band mass", "above_valence_band_eV": 1.04, "below_conduction_band_eV": 0.0, "kind": "shallow donor"}]}}, "DD-RSH-CAM": {"method": {"name": "DD-RSH-CAM supercell at one k-point, with the atoms relaxed from where r²SCAN+rVV10 left them after a search in PBEsol, and corrected for its size, with r²SCAN+rVV10's changes of energy in a larger supercell of 96 atoms at four k-points", "program": "Our DFT code, after the semilocal runs in VASP 6.6.1, with our own scripts for the search, the relaxations and the size correction", "known_error": "As it's run here, 20 levels of single donors were 0.15 eV from measured ones on average, or 50% of their mean depth, and mostly too deep. The tests of the method as it's run here weren't blind: the calculation, and our rules for which values count, were refined after results on those cases had been seen, though nothing was fitted to them. With an earlier build of VASP, no larger supercell and the atoms held, a blind test missed our pass mark on 17 donors, whose depths were 0.19 eV from measured ones on average (79% of the mean depth)."}, "values": {"host_band_gap_eV": 1.15, "stable_charges": [1, 0], "transition_levels": [{"charges": "+1/0", "rests_on": "a hydrogen-like model with r²SCAN's band mass", "above_valence_band_eV": 1.15, "below_conduction_band_eV": 0.0, "kind": "shallow donor"}]}}}, "agreement": "The functionals r²SCAN+rVV10, HSE06 and DD-RSH-CAM agree that this defect can turn positive (a donor level), and that it is stable at a charge of +1 and 0. A level counts here however deep it is, and needn't dope the crystal. The one level that can be compared is (+1/0): r²SCAN+rVV10, HSE06 and DD-RSH-CAM make it shallow by the same hydrogen-like model, and differ by 1% of the gap. These results aren't independent: the hybrids start from r²SCAN+rVV10's structures and spins, or from each other's, and try no other charge, and r²SCAN+rVV10 takes HSE06's band edges.", "formation_energy_from_the_elements_in_mid_gap": {"about": "The guest comes from its element at 0 K, and any atom that it replaces returns to its own, so no compound limits their chemical potentials. The Fermi level is in the middle of HSE06's gap, and each method has its own lowest charge there. The elements have r²SCAN's structures and magnetic orders in each method, but for weak moments and moves worth under 0.05 eV, and any change that r²SCAN found in a larger supercell is added in each. Unless it's noted otherwise, the r²SCAN and rev-vdW-DF2 values are VASP's, shifted by our DFT code's difference from it on single points in r²SCAN. The HSE06 value comes from the same code and supercells as its levels, with no dispersion forces. The rev-vdW-DF2 value comes from single points in VASP on r²SCAN's structures and spins, at each charge within 0.5 eV of the lowest in r²SCAN. HSE06's and rev-vdW-DF2's formation energies haven't been checked against measurements.", "r²SCAN+rVV10": {"program": "VASP, shifted towards our DFT code", "charge": 1, "energy_eV": 1.12}, "HSE06": {"program": "our DFT code", "charge": 1, "energy_eV": 1.1, "by_charge_with_fermi_level_at_valence_band_top_eV": {"+1": 0.58}}, "rev-vdW-DF2": {"program": "VASP, shifted towards our DFT code", "charge": 1, "energy_eV": 0.98}, "agreement": {"on_the_sign": "they agree", "spread_eV": 0.14, "spread_as_percent_of_the_mean_size": 13}}, "explaining_quantities": {"about": "These are for the first supercell, and the charges that came out stable, except those whose energy is only an estimate. Each functional relaxes from the last one's structure, and stops once it's predicted to gain under 8 meV more (16 in r²SCAN, after its first step), so distances may be a few hundredths of an Å off its own minimum, or still the last one's. One k-point can split bonds that should be equal, by as much as 6% for a soft centre in a narrow gap, and so a splitting of that size doesn't show a real distortion. A guest's move off its site may be false too. Orbitals are Kohn–Sham ones at the supercell's one k-point, which misses the band edges, and count from that functional's own valence-band top with no correction for the cell's charge, so they aren't transition levels. The nearest atoms needn't all be bonded.", "host_band_edges_on_r²SCAN+rVV10's_structure_with_the_mean_potentials_aligned": {"r²SCAN+rVV10": {"valence_band_top_eV": 0.0, "conduction_band_bottom_eV": 0.74}, "HSE06": {"valence_band_top_eV": -0.17, "conduction_band_bottom_eV": 0.87}}, "host_static_permittivity_in_r²SCAN_principal_values": [13.6, 13.6, 13.6], "r²SCAN+rVV10": {"moments_and_shares": "within VASP's atomic spheres", "nearest_atoms_of_the_replaced_atom_Å": {"As": [2.48, 2.48, 2.48, 2.48]}, "by_charge": {"+1": {"no_atom_moved_in_this_functional": true, "nearest_atoms_Å": {"As": [2.4, 2.4, 2.41, 2.41]}, "guest_off_its_site_Å": 0.0, "largest_move_of_a_host_atom_Å": 0.07, "the_cell's_moment_μB": 0, "highest_filled_orbital": {"eV": -0.51, "percent_on_the_guest": 0}, "lowest_empty_orbital": {"eV": 1.84, "percent_on_the_guest": 17}}}}, "HSE06": {"moments_and_shares": "Hirshfeld's and Voronoi's, in our DFT code", "nearest_atoms_of_the_replaced_atom_Å": {"As": [2.48, 2.48, 2.48, 2.48]}, "by_charge": {"+1": {"no_atom_moved_in_this_functional": true, "nearest_atoms_Å": {"As": [2.4, 2.4, 2.41, 2.41]}, "guest_off_its_site_Å": 0.0, "largest_move_of_a_host_atom_Å": 0.07, "the_cell's_moment_μB": 0, "highest_filled_orbital": {"eV": -0.56, "percent_on_the_guest": 0}, "lowest_empty_orbital": {"eV": 2.21, "percent_on_the_guest": 11}}}}, "DD-RSH-CAM": {"moments_and_shares": "Hirshfeld's and Voronoi's, in our DFT code", "nearest_atoms_of_the_replaced_atom_Å": {"As": [2.48, 2.48, 2.48, 2.48]}, "by_charge": {"+1": {"no_atom_moved_in_this_functional": true, "nearest_atoms_Å": {"As": [2.4, 2.4, 2.41, 2.41]}, "guest_off_its_site_Å": 0.0, "largest_move_of_a_host_atom_Å": 0.07, "the_cell's_moment_μB": 0, "highest_filled_orbital": {"eV": -0.55, "percent_on_the_guest": 0}, "lowest_empty_orbital": {"eV": 2.25, "percent_on_the_guest": 11}}}}}, "structure": {"host": {"relaxed_in": "r²SCAN+rVV10", "relaxed_by": "our DFT code", "cell": {"a": 5.973}, "sites": [["In", "3c", 0, 0.5, 0.5], ["Al", "1a", 0, 0, 0], ["As", "4e", 0.2392, 0.2392, 0.2392]], "starting_structure": "an ordered model of a disordered alloy, made by putting other elements into a structure from the Materials Project or the Crystallography Open Database and relaxing it with the learned potential PET-OMat"}, "defect_in_r²SCAN+rVV10": {"supercell_vectors_Å": [[-5.973, -5.973, 5.973], [-5.973, 5.973, 5.973], [-5.973, 0.0, -11.945]], "the_16_nearest_atoms_from_the_guest_by_charge_Å": {"+1": [["As", 1.39, 1.38, 1.39], ["As", -1.39, -1.38, 1.39], ["As", -1.39, 1.38, -1.39], ["As", 1.4, -1.39, -1.4], ["In", -0.05, -2.97, -2.97], ["In", 0.05, -2.97, 2.98], ["In", -2.98, -2.97, -0.04], ["In", -2.98, 2.97, 0.03], ["In", 0.03, 2.97, -2.98], ["In", 2.98, -2.98, 0.04], ["In", 2.99, 2.97, -0.03], ["In", -0.02, 2.98, 2.98], ["In", 2.99, -0.03, 2.98], ["In", -2.98, 0.04, 2.98], ["In", 2.98, 0.04, -2.99], ["In", -2.99, -0.03, -2.99]]}}}, "notes": {"on all the methods": ["Charges from +1 to −3 were calculated, in a supercell of 48 atoms whose images lie 10.3 Å apart. There, at one mean-value k-point, away from Γ, VASP relaxed 27 defect structures with PBEsol, and then, with r²SCAN+rVV10, the best at each charge that the defect held. A relaxation stops, often at its first step in the second functional, once it is predicted to gain under 4 meV more in the first or 8 meV in the second (16 after its first step), and that gain is counted. One that runs out of steps may have up to 50 meV left. The size correction (after Kumagai and Oba) uses a static permittivity of 13.6. Of the structures in PBEsol, 4 began from random distortions, at a charge of +1. Where PBEsol left other forms near the best there, the lowest few were relaxed in r²SCAN+rVV10 too. Last, two in PBEsol began from the best structure of a nearby charge. That stage found no clearly lower state that is counted.", "At a charge of +1, it has 4 As at 2.41 Å, where Al had 4 As at 2.47 Å.", "Only the nearest neighbours are listed, so longer bonds may be left out.", "Every value leaves out spin–orbit coupling, which in r²SCAN+rVV10 narrows the host's gap by 0.10 eV (14%).", "The host was relaxed with its symmetry kept. On a coarser k-mesh that both codes took, VASP's gap with the supercell's PAW files differs from our DFT code's in HSE06 by −0.013 eV (−1.3%), and in DD-RSH-CAM by −0.074 eV (−6.4%). The conduction-band bottom is set by our DFT code's gap, so depths below it from VASP's cells would change by as much against VASP's own.", "DD-RSH-CAM's share of exact exchange comes from the electronic permittivity in r²SCAN, and wasn't made self-consistent. Fitted to the screening in the random-phase approximation on r²SCAN's bands, its inverse range is 1.17 Å⁻¹.", "The search can still miss a lower structure. In 91 settled defects of a random sample, twelve further random starting structures at each charge that they held lowered the least energy at some Fermi level by over 0.1 eV in 11, in r²SCAN's first supercell. The median of those falls was 0.4 eV (17% of the gap), and the largest 1.9 eV. Counting unstable charges too, 27 of 424 states fell by over 0.1 eV. This record's values include no such further random structures.", "To scale any error here, 0.1 eV is 9.6% of this crystal's gap in HSE06. The tests and other runs of ours that the methods' notes cite mostly used earlier builds of the programs."], "on r²SCAN+rVV10": ["Aligned by the mean electrostatic potential, HSE06's valence-band top lies 0.17 eV below r²SCAN+rVV10's, and its conduction-band bottom 0.13 eV above r²SCAN+rVV10's, whose gap is 0.74 eV with the supercell's settings. Unless it is said below, a deep level stays put while those edges move, so its depth changes by that edge's shift.", "With r²SCAN+rVV10, VASP also relaxed the states that are stable or nearly so in a larger supercell, of 96 atoms whose images lie 14.6 Å apart, and corrected them likewise. That changed their energies by +0.01 eV at +1. In that cell they and the perfect crystal were last relaxed with four k-points in place of one, which by itself changed their energies by up to 0.01 eV. The results include those changes, while the structures are the first cell's. Any other charge takes the change of the nearest one that was repeated. Counting from the valence-band top, the first cell alone gave (+1/0) shallow, under 0.01 eV from the conduction-band bottom by a hydrogen-like model.", "The level (+1/0) is shallow: no deeper state of its electron was found by a search that began in PBEsol, and a hydrogen-like model with a calculated band mass of 0.076 free-electron masses binds it by under 0.01 eV.", "These energies put the crystal 8 meV per atom above its competing phases of other formulas, which is within the functional's error, so it is taken as level with them, which narrows the chemical potentials' range or fixes them.", "With the Fermi level at the valence-band top, the formation energy is 3.15 eV at a charge of −1, 5.61 eV at −2 and 7.85 eV at −3. By these runs those charges are never stable, and in a larger cell the defect may not keep them.", "With the Fermi level less than 0.39 eV above the valence-band top its energy is below zero, so it would form until it had pushed the Fermi level back.", "The chemical potentials rest on energies at 0 K in r²SCAN+rVV10, by our DFT code, of the elements, the host and any competing phases, each relaxed within its symmetry and searched for lower magnetic states in small cells. Those phases were picked from lists of known and predicted crystals by earlier calculations and learned potentials' estimates, so one may have been missed. Unmeasured cells that seem to be only the host with a little of the guest weren't counted.", "The formation energy depends only on the difference between the two chemical potentials, and other pairs may give the same.", "The potentials depend on a compound of which our lists have no measured structure. If it isn't really so stable, the defect would usually cost less."], "on HSE06": ["Our DFT code then relaxed the perfect cell and five of the defect's structures in HSE06, on the same lattice but without dispersion forces. The perfect cell's atoms hardly moved. The valence-band top and the gap of 1.04 eV are HSE06's by our DFT code for the crystal's own cell, whose atoms were relaxed likewise, but on a k-mesh and with its symmetry kept. That hardly changed the gap.", "At each structure's end our DFT code searched for a lower electronic state, with the net spin free. The atoms were held in that search, so it can miss a state that is lower only once they have moved. For the states that count it found none more than 0.03 eV lower.", "With r²SCAN+rVV10, VASP also relaxed the states that are stable or nearly so in a larger supercell, of 96 atoms whose images lie 14.6 Å apart, and corrected them likewise. That changed their energies by +0.01 eV at +1. In that cell they and the perfect crystal were last relaxed with four k-points in place of one, which by itself changed their energies by up to 0.01 eV. HSE06 wasn't run in that cell, and its energies at those charges are given the same changes. Any other charge takes the change of the nearest one that was repeated.", "As the Fermi level rises through the gap, the defect's charge goes from +1 to 0. (+1/0) is shallow: no deeper state of its electron was found, and a hydrogen-like model with a calculated band mass of 0.076 free-electron masses binds it by under 0.01 eV. No negative state was found to be stable in the gap.", "Counting from the valence-band top, the study from r²SCAN+rVV10's energies, in the same gap, has (+1/0) shallow, under 0.01 eV from the conduction-band bottom by a hydrogen-like model.", "The defect's own relaxation in HSE06 gained 0.00 eV at +1, 0.01 eV at 0, 0.01 eV at −1, 0.01 eV at −2 and 0.03 eV at −3.", "A shallow level's depth isn't the hybrid's own, since the model takes the mass and permittivity that the study in r²SCAN used."], "on DD-RSH-CAM": ["Our DFT code then relaxed the perfect cell and five of the defect's structures in DD-RSH-CAM, on the same lattice but without dispersion forces. The perfect cell's atoms hardly moved. The valence-band top and the gap of 1.15 eV are DD-RSH-CAM's by our DFT code for the crystal's own cell, whose atoms were relaxed likewise, but on a k-mesh and with its symmetry kept. That hardly changed the gap. DD-RSH-CAM's share of exact exchange falls from 100% at short range to 9% at long range, which is the inverse of the crystal's electronic permittivity, and is half way between at 0.4 Å.", "At each structure's end our DFT code searched for a lower electronic state, with the net spin free. The atoms were held in that search, so it can miss a state that is lower only once they have moved. For the states that count it found none more than 0.03 eV lower.", "With r²SCAN+rVV10, VASP also relaxed the states that are stable or nearly so in a larger supercell, of 96 atoms whose images lie 14.6 Å apart, and corrected them likewise. That changed their energies by +0.01 eV at +1. In that cell they and the perfect crystal were last relaxed with four k-points in place of one, which by itself changed their energies by up to 0.01 eV. DD-RSH-CAM wasn't run in that cell, and its energies at those charges are given the same changes. Any other charge takes the change of the nearest one that was repeated.", "As the Fermi level rises through the gap, the defect's charge goes from +1 to 0. (+1/0) is shallow: no deeper state of its electron was found, and a hydrogen-like model with a calculated band mass of 0.076 free-electron masses binds it by under 0.01 eV. No negative state was found to be stable in the gap.", "Counting from the valence-band top, the study from r²SCAN+rVV10's energies, in HSE06's gap of 1.0 eV, has (+1/0) shallow, under 0.01 eV from the conduction-band bottom by a hydrogen-like model.", "The defect's own relaxation in DD-RSH-CAM gained 0.00 eV at +1, 0.01 eV at 0, 0.01 eV at −1, 0.01 eV at −2 and 0.02 eV at −3.", "A shallow level's depth isn't the hybrid's own, since the model takes the mass and permittivity that the study in r²SCAN used."]}, "run_times": ["HSE06 single point, with a search for lower states, in our DFT code (48 atoms): 138 s on 8 vCPUs (AMD EPYC).", "HSE06 relaxation, with a search for lower states, in our DFT code, 6 runs (48 atoms): 60 to 893 s each on 8 vCPUs (AMD EPYC, Intel Xeon).", "HSE06 band edges of the host in our DFT code (8 atoms): 7 s on 16 vCPUs (AMD EPYC).", "HSE06 relaxation of the host's own cell in our DFT code (8 atoms): 22 s on 8 vCPUs (Intel Xeon).", "HSE06 band edges of the host in our DFT code (8 atoms): 18 s on 8 vCPUs (AMD EPYC).", "DD-RSH-CAM single point, with a search for lower states, in our DFT code (48 atoms): 179 s on 8 vCPUs (AMD EPYC).", "DD-RSH-CAM relaxation, with a search for lower states, in our DFT code, 6 runs (48 atoms): 82 to 1,125 s each on 8 vCPUs (AMD EPYC, Intel Xeon).", "DD-RSH-CAM band edges of the host in our DFT code (8 atoms): 8 s on 16 vCPUs (AMD EPYC).", "DD-RSH-CAM relaxation of the host's own cell in our DFT code (8 atoms): 57 s on 8 vCPUs (Intel Xeon).", "DD-RSH-CAM band edges of the host in our DFT code (8 atoms): 63 s on 8 vCPUs (Intel Xeon).", "HSE06 single point of a reference in our DFT code, 2 runs (1 to 2 atoms): 7 to 11 s each on 8 vCPUs (AMD EPYC).", "r²SCAN+rVV10 single point, with a search for lower states, in our DFT code, 2 runs (48 atoms): 31 to 136 s each on 8 vCPUs (AMD EPYC, Intel Xeon).", "r²SCAN+rVV10 single point of a reference in our DFT code, 2 runs (1 to 2 atoms): 3 to 4 s each on 8 vCPUs (AMD EPYC)."]}